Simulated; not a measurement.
{"formula": "Cs2SiTeSeS", "space_group": "C2/m", "property": "band gap", "method": {"name": "HSE06, without phonons or spin–orbit coupling, but for the values that name the coupling", "program": "dft", "known_error": "In our tests on 150 semiconductors to which it gave 1 to 4 eV, HSE06 missed the measured gap by 0.3 eV on average, and was up to about 1 eV too narrow in ionic ones."}, "notes": ["HSE06's band edges were sought on its k-mesh, at points where the ground state's bands lie at or near their edges, and where its own levels pointed to a narrower gap. So a place that symmetry doesn't fix is usually taken from those bands, and is only rough.", "The change that spin–orbit coupling makes to the gap is from HSE06 made self-consistent with it.", "In our tests on 16 gaps under 4 eV, HSE06 with the coupling was 0.2 eV narrower than measured on average, and it can be 1 eV narrower in an ionic crystal.", "Coordinates of k are in the reciprocal axes of the conventional cell."], "values": {"band_gap_eV": 3.01, "gap_type": "indirect", "valence_top_at": "zone-boundary point k = (1, 0, 0)", "conduction_bottom_at": "zone-boundary point k = (1, 0, −0.5)", "least_direct_gap_eV": 3.14, "least_direct_gap_at": "near k = (0.62, 0, 0.03)", "band_gap_with_spin_orbit_eV": 2.93, "least_direct_gap_with_spin_orbit_eV": 3.05}, "structure": {"cell": {"a": 14.337, "b": 7.462, "c": 10.427, "beta": 126.07}, "sites": [["Cs", "4i", 0.0716, 0, 0.3494], ["Cs", "4i", 0.2699, 0, 0.1609], ["Si", "4i", 0.3929, 0, 0.8323], ["Te", "4i", 0.4024, 0, 0.6045], ["Se", "4i", 0.2174, 0, 0.7749], ["S", "4g", 0, 0.2827, 0]], "relaxed_in": "r²SCAN+rVV10", "starting_structure": "a calculated one from the Open Quantum Materials Database"}, "ground_state": {"method": "r²SCAN+rVV10", "program": "dft", "energy_above_hull_meV_per_atom": 1, "band_gap_eV": 2.47, "band_gap_with_spin_orbit_eV": 2.41, "magnetic_order": "none"}, "run_times": {"this_property": ["HSE06 single point with band energies, 2 runs (12 atoms): 15 s (12 k-points, bands at 2 k-points) and 36 s (3×3×3 k-mesh, bands at 7 k-points) on 16 vCPUs (Intel Xeon).", "HSE06+SOC single point with band energies (12 atoms, 12 k-points, bands at 2 k-points): 89 s on 32 vCPUs (Intel Xeon).", "Together these used 61 vCPU-minutes."]}}